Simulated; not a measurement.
{"material": "amorphous SiO₂/largely crystalline HfO₂ with an oxide layer of 50% Al and 50% Mg", "family": "dipole layers between amorphous silica and largely crystalline hafnia", "design": {"dopant": "Al", "codopant": "Mg", "share": 50}, "added_cations_1e14_per_cm2": {"Al": 3.63, "Mg": 3.63}, "method": "Learned potentials made this structure. NEP89 quenched the two films, and PET-MAD relaxed them, and then, with every mass set to 25 u, melted the middle of the stack at 5000 K, held it at 3200 K for 4.5 ps, cooled it to 1400 K in 9 ps and then to 100 K, and relaxed it. r²SCAN at 500 eV (PAW, Γ point, dipole correction) then relaxed it for up to 12 steps, towards 0.12 eV/Å. Atoms tagged 0 stayed where the potentials put them, and those tagged 2 moved as one body. The undoped stacks' and crystalline oxides' values were calculated beforehand in the DFT code, with the same PAW files. A threshold shift is the vacuum step of a blank, which is the same stack with a layer of HfO₂, less this stack's.", "check_against_measurements": "This method missed its check: for six elements, differences between mean shifts were 0.32 V off, where 0.25 was allowed and predicting no change gives 0.44. That supports a large change's direction, and not its size. The other quantities are unchecked. Measured with Al alone, in other stacks: +40 mV for each 10¹⁴/cm² (Suarez-Segovia et al., IEEE Electron Device Letters), and +0.12 V for 0.56 nm of its oxide (Zheng et al., IEEE Transactions on Electron Devices, 2022).", "limits": "There is no silicon channel, gate metal or fixed charge, and the layer was put at the interface by hand. The potentials have no explicit long-range electrostatics. PET-MAD's energies favour large dipoles more than r²SCAN's do, so it probably exaggerates differences between layers. The slab's free faces can set its gap. The melt's height is fixed by an assumed volume for each oxide, which the added thickness mostly repeats.", "note": "This is one small glass. Its step scatters from glass to glass by 0.6 to 1.2 V, depending on the layer, so only the mean of many is a prediction. A state's shares are as the DFT code divides it among the atoms, and another division would give other shares.", "zero_of_the_shifts": "The blank only adds HfO₂ to HfO₂, which should shift nothing, yet its vacuum step lies 0.26 ± 0.05 V from that of the stack with no layer, for an unknown cause. So the zero of these shifts is unsure by about that much, and those from the blank were mostly more negative than the measured ones.", "threshold_shift_of_all_cells_V": {"mean": -0.264, "standard_error": 0.083, "cells": 128, "mean_from_the_stack_with_no_layer": 0.0}, "r2SCAN": {"vacuum_step_hafnia_less_silica_eV": -0.288, "slab_gap_eV": 4.374, "highest_filled_state_shares": {"O": 0.95, "Si": 0.0, "Hf": 0.05, "Mg": 0.0, "Al": 0.01}, "lowest_empty_state_shares": {"O": 0.44, "Si": 0.01, "Hf": 0.55, "Mg": 0.0, "Al": 0.01}, "threshold_shift_V": -0.166, "largest_force_left_eV_per_angstrom": 0.089, "dopants": {"Al": {"effective_coordination_number": 4.22, "oxygen_bond_angstrom": 1.803, "share_of_its_oxygens_on_Si": 0.41, "share_of_its_oxygens_on_Hf": 0.88}, "Mg": {"effective_coordination_number": 4.29, "oxygen_bond_angstrom": 1.997, "share_of_its_oxygens_on_Si": 0.71, "share_of_its_oxygens_on_Hf": 0.57}}, "Si_O_Si_bridges": 38, "oxygens_on_one_Si": 20, "O_O_bonds": 0}, "structure_from_the_learned_potentials": {"cell_angstrom": [10.5, 10.5, 28.0], "elements": "O O Si Si Si O O O Si O O Si O O Si O Si O Si Si O O O O O Si O Si O O O O Si O Si Si O O Si O O O O Si O O O O O O Si O O Si O O O O O O Si O Si O Si Si O O O Si Si O O O O O O O Hf O O Hf O Hf O Hf Hf O Hf O Hf Hf O O Hf O O O Hf O O O O O O Hf O O Hf O O Hf O O Hf O Hf O Hf O Hf Hf Hf O Hf O Hf O O O Hf O O O O O O O O O Hf O O Hf Mg Al O Al Mg Al O O O O Mg O Mg Al O O O O", "tags": "111000111001100110111010000111100000001000100111101011110011111010111000221111211121221112211211222122211221112111112111122122111212121122111112111111111111111111", "positions_angstrom": [[4.762, 2.816, 15.641], [1.844, 9.024, 10.277], [2.407, 4.98, 11.483], [5.177, 0.056, 6.777], [10.236, 8.836, 7.163], [8.065, 0.122, 8.476], [7.192, 4.373, 15.803], [3.569, 0.614, 10.206], [7.721, 10.34, 11.912], [1.141, 4.42, 7.556], [4.697, 5.555, 5.596], [1.151, 4.725, 15.941], [5.623, 3.925, 10.551], [2.021, 5.082, 5.192], [1.091, 3.98, 5.99], [0.68, 0.86, 14.6], [5.348, 2.232, 14.25], [6.965, 6.523, 6.74], [0.644, 8.134, 9.66], [5.417, 3.47, 9.021], [1.097, 6.753, 8.924], [5.476, 10.496, 8.34], [8.114, 6.964, 9.113], [4.266, 1.364, 6.378], [8.49, 2.088, 6.747], [3.159, 6.142, 5.722], [2.283, 10.496, 5.406], [6.702, 0.732, 9.179], [3.312, 5.965, 12.403], [1.511, 2.251, 10.002], [8.122, 9.157, 10.892], [9.384, 10.019, 6.367], [2.674, 8.983, 5.92], [4.204, 9.258, 6.498], [2.622, 1.268, 6.39], [8.585, 3.684, 6.403], [8.774, 4.814, 7.584], [2.877, 6.382, 7.309], [2.819, 1.679, 9.234], [6.706, 0.15, 6.171], [2.934, 7.616, 5.038], [1.292, 8.655, 6.752], [0.092, 8.366, 15.259], [8.154, 0.487, 6.898], [1.854, 2.555, 5.812], [8.954, 0.569, 12.725], [2.686, 5.046, 9.845], [9.224, 3.139, 17.409], [6.515, 2.299, 8.755], [9.471, 7.399, 6.97], [4.354, 6.233, 13.645], [7.084, 4.106, 5.813], [10.113, 7.603, 10.802], [9.586, 1.072, 14.183], [6.824, 0.759, 10.838], [3.716, 9.238, 12.158], [10.009, 3.853, 5.557], [5.543, 4.683, 7.96], [4.398, 1.413, 13.249], [0.89, 5.203, 11.964], [8.519, 7.614, 10.552], [4.061, 5.306, 14.905], [1.558, 2.156, 11.622], [2.164, 1.002, 7.95], [2.775, 10.006, 11.184], [2.068, 5.464, 8.373], [0.215, 2.596, 12.318], [3.92, 2.81, 8.884], [1.878, 0.626, 12.042], [8.352, 6.4, 7.602], [6.032, 5.204, 6.486], [10.206, 9.215, 8.743], [9.124, 3.061, 21.317], [1.618, 9.922, 20.698], [9.496, 1.5, 19.325], [8.359, 4.38, 12.97], [6.835, 8.61, 18.948], [10.23, 5.324, 15.29], [3.061, 8.322, 21.147], [8.896, 6.973, 17.173], [6.534, 5.806, 17.807], [8.656, 1.192, 17.303], [9.703, 8.405, 22.962], [5.583, 3.356, 19.926], [1.649, 1.327, 22.623], [2.83, 1.285, 20.96], [1.215, 9.657, 16.076], [4.785, 5.382, 20.104], [10.297, 4.236, 13.325], [3.878, 3.104, 21.113], [8.435, 1.142, 21.113], [0.346, 10.339, 19.035], [3.152, 7.489, 19.279], [6.559, 4.478, 21.858], [5.634, 10.221, 19.958], [4.644, 9.663, 18.04], [9.515, 6.755, 21.076], [6.961, 7.468, 22.888], [5.686, 6.342, 21.937], [1.657, 1.436, 19.263], [9.629, 9.896, 20.822], [1.254, 3.277, 20.824], [1.73, 8.373, 22.777], [6.642, 1.661, 20.376], [4.878, 7.731, 14.225], [0.375, 6.648, 22.537], [1.472, 6.537, 20.838], [2.764, 1.117, 16.401], [5.351, 7.015, 18.962], [2.197, 4.754, 19.118], [1.641, 4.752, 22.846], [4.621, 1.325, 17.211], [9.297, 2.663, 14.504], [6.845, 9.667, 13.122], [6.859, 7.607, 13.349], [5.032, 0.06, 15.471], [8.468, 4.965, 21.078], [5.889, 3.469, 13.269], [0.461, 3.18, 18.879], [6.712, 1.072, 17.424], [1.479, 6.525, 18.656], [2.772, 4.898, 21.138], [0.261, 3.11, 22.518], [4.98, 3.465, 17.986], [8.131, 8.265, 21.483], [9.645, 1.145, 22.805], [4.695, 8.651, 16.277], [10.076, 5.103, 18.955], [6.811, 8.665, 16.132], [7.128, 10.058, 21.481], [5.275, 4.791, 16.463], [9.665, 4.936, 22.858], [0.344, 0.898, 17.115], [5.145, 8.113, 20.7], [7.166, 6.612, 20.47], [4.506, 6.796, 17.083], [3.691, 6.488, 22.198], [4.056, 10.246, 21.385], [2.772, 3.353, 11.873], [7.55, 4.104, 19.391], [8.336, 4.928, 17.709], [4.446, 1.343, 19.324], [6.883, 1.763, 14.554], [0.437, 9.995, 22.411], [4.7, 2.698, 11.8], [1.382, 2.029, 15.88], [8.331, 7.036, 14.341], [7.593, 3.423, 14.299], [3.87, 10.097, 13.857], [9.577, 7.023, 15.516], [5.778, 5.965, 12.937], [9.021, 9.772, 18.015], [1.691, 6.018, 16.71], [2.91, 9.038, 15.357], [6.831, 4.845, 11.826], [7.646, 6.769, 11.606], [6.933, 10.388, 15.116], [7.903, 8.471, 17.542], [1.251, 3.469, 17.019], [1.126, 8.793, 17.967], [1.471, 3.678, 14.702], [8.817, 0.299, 15.406]]}, "structure_after_r2SCAN": {"cell_angstrom": [10.5, 10.5, 28.0], "elements": "O O Si Si Si O O O Si O O Si O O Si O Si O Si Si O O O O O Si O Si O O O O Si O Si Si O O Si O O O O Si O O O O O O Si O O Si O O O O O O Si O Si O Si Si O O O Si Si O O O O O O O Hf O O Hf O Hf O Hf Hf O Hf O Hf Hf O O Hf O O O Hf O O O O O O Hf O O Hf O O Hf O O Hf O Hf O Hf O Hf Hf Hf O Hf O Hf O O O Hf O O O O O O O O O Hf O O Hf Mg Al O Al Mg Al O O O O Mg O Mg Al O O O O", "tags": "111000111001100110111010000111100000001000100111101011110011111010111000221111211121221112211211222122211221112111112111122122111212121122111112111111111111111111", "positions_angstrom": [[4.404, 2.565, 15.58], [1.834, 8.988, 10.241], [2.078, 4.872, 11.432], [5.177, 0.056, 6.777], [10.236, 8.836, 7.163], [8.065, 0.122, 8.476], [6.824, 4.061, 15.774], [3.509, 0.623, 10.266], [7.498, 10.161, 11.835], [1.141, 4.42, 7.556], [4.697, 5.555, 5.596], [0.716, 4.399, 15.856], [5.5, 3.833, 10.53], [2.021, 5.082, 5.192], [1.091, 3.98, 5.99], [0.308, 0.537, 14.514], [5.018, 2.113, 14.164], [6.965, 6.523, 6.74], [0.596, 8.116, 9.672], [5.37, 3.434, 8.989], [1.076, 6.746, 8.931], [5.476, 10.496, 8.34], [8.098, 6.867, 9.13], [4.266, 1.364, 6.378], [8.49, 2.088, 6.747], [3.159, 6.142, 5.722], [2.283, 10.496, 5.406], [6.69, 0.728, 9.163], [2.836, 5.913, 12.399], [1.406, 2.171, 9.956], [7.92, 9.048, 10.753], [9.384, 10.019, 6.367], [2.674, 8.983, 5.92], [4.204, 9.258, 6.498], [2.622, 1.268, 6.39], [8.585, 3.684, 6.403], [8.774, 4.814, 7.584], [2.877, 6.382, 7.309], [2.77, 1.663, 9.251], [6.706, 0.15, 6.171], [2.934, 7.616, 5.038], [1.292, 8.655, 6.752], [-0.438, 7.991, 15.103], [8.154, 0.487, 6.898], [1.854, 2.555, 5.812], [8.736, 0.347, 12.635], [2.57, 4.964, 9.846], [8.788, 2.798, 17.358], [6.497, 2.292, 8.719], [9.471, 7.399, 6.97], [4.027, 6.033, 13.5], [7.084, 4.106, 5.813], [10.039, 7.618, 10.812], [9.227, 0.809, 14.124], [6.688, 0.687, 10.806], [3.55, 9.219, 12.276], [10.009, 3.853, 5.557], [5.543, 4.683, 7.96], [4.042, 1.358, 13.165], [0.519, 4.995, 11.795], [8.435, 7.52, 10.582], [3.839, 5.006, 14.699], [1.351, 2.05, 11.572], [2.164, 1.002, 7.95], [2.702, 9.966, 11.205], [2.068, 5.464, 8.373], [-0.059, 2.39, 12.18], [3.864, 2.786, 8.842], [1.71, 0.537, 12.016], [8.352, 6.4, 7.602], [6.032, 5.204, 6.486], [10.206, 9.215, 8.743], [8.602, 2.694, 21.231], [1.096, 9.554, 20.612], [9.014, 1.134, 19.243], [8.073, 4.129, 12.893], [6.348, 8.262, 18.868], [9.803, 5.01, 15.208], [2.539, 7.954, 21.061], [8.431, 6.647, 17.127], [6.072, 5.497, 17.738], [8.205, 0.866, 17.228], [9.18, 8.038, 22.876], [5.072, 3.004, 19.852], [1.127, 0.959, 22.537], [2.308, 0.918, 20.874], [0.677, 9.255, 15.972], [4.266, 5.029, 20.014], [10.002, 3.993, 13.208], [3.356, 2.736, 21.027], [7.913, 0.775, 21.026], [-0.145, 9.977, 18.952], [2.625, 7.135, 19.194], [6.037, 4.11, 21.771], [5.109, 9.861, 19.882], [4.186, 9.351, 17.942], [8.993, 6.388, 20.99], [6.439, 7.101, 22.802], [5.164, 5.974, 21.85], [1.164, 1.079, 19.167], [9.107, 9.529, 20.736], [0.731, 2.91, 20.737], [1.208, 8.006, 22.691], [6.14, 1.295, 20.263], [4.55, 7.447, 14.2], [-0.147, 6.28, 22.451], [0.95, 6.17, 20.752], [2.386, 0.848, 16.217], [4.845, 6.669, 18.874], [1.679, 4.385, 19.027], [1.119, 4.385, 22.76], [4.188, 1.045, 17.126], [8.985, 2.404, 14.42], [6.634, 9.45, 13.021], [6.476, 7.439, 13.322], [4.59, -0.217, 15.372], [7.946, 4.598, 20.992], [5.6, 3.38, 13.26], [-0.016, 2.842, 18.794], [6.268, 0.78, 17.233], [0.951, 6.164, 18.576], [2.25, 4.531, 21.052], [-0.261, 2.742, 22.431], [4.507, 3.153, 17.912], [7.609, 7.897, 21.397], [9.122, 0.777, 22.719], [4.246, 8.374, 16.146], [9.595, 4.774, 18.877], [6.381, 8.42, 16.03], [6.606, 9.691, 21.395], [4.868, 4.506, 16.377], [9.143, 4.568, 22.772], [-0.085, 0.529, 17.019], [4.623, 7.746, 20.614], [6.641, 6.253, 20.387], [4.055, 6.508, 16.971], [3.168, 6.121, 22.112], [3.534, 9.878, 21.299], [2.512, 3.282, 11.866], [7.052, 3.751, 19.298], [7.863, 4.587, 17.643], [3.949, 1.006, 19.232], [6.525, 1.541, 14.42], [-0.086, 9.627, 22.325], [4.465, 2.645, 11.74], [0.942, 1.679, 15.828], [7.718, 6.577, 14.402], [7.286, 3.197, 14.228], [3.222, 10.198, 13.937], [9.06, 6.655, 15.455], [5.353, 5.924, 12.565], [8.54, 9.439, 17.907], [1.27, 5.673, 16.641], [2.422, 8.763, 15.278], [6.663, 4.801, 11.76], [7.576, 6.683, 11.656], [6.492, 10.182, 15.049], [7.414, 8.145, 17.459], [0.766, 3.125, 16.909], [0.602, 8.415, 17.865], [1.105, 3.422, 14.595], [8.412, 0.031, 15.303]]}, "run_times": ["melt and quench of 2 cells with the learned potential PET-MAD, 64 runs (162 atoms): 2,383 to 5,736 s each on 4 vCPUs (AMD EPYC, Intel Xeon).", "r²SCAN relaxation, 128 runs (162 atoms): 90 to 1,083 s each on 16 vCPUs (AMD EPYC, Intel Xeon).", "HSE06 single point, 4 runs (162 atoms): 473 to 665 s each on 16 vCPUs (AMD EPYC, Intel Xeon)."]}